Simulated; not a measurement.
{"formula": "Dy2O3", "space_group": "Ia-3", "property": "point defect", "of": {"defect": "Mg on Dy's site", "site": ["Dy", "8a", 0, 0, 0]}, "method": {"name": "DD-RSH-CAM supercell at one k-point, with the atoms relaxed from where r²SCAN left them after a search in PBEsol, and corrected for its size, with r²SCAN's changes of energy in a larger supercell of 160 atoms", "program": "VASP 6.6.1, with our DFT code for the band gap and the permittivities, and pydefect 0.10.1 for the correction", "known_error": "Four deep acceptors' levels were 0.4 to 1.2 eV deeper than measured; those tests had no larger supercell and no relaxation in the hybrid."}, "notes": ["This Mg has no valence electron left to give once the defect's charge is −1, so at +1 the further holes are on the host's atoms, some of which may have formed a new bond. Only the nearest neighbours are listed, so longer bonds may be left out. An element's sites are numbered in the order in which the structure lists them.", "In our tests on nine oxides of Zn, Cd or main-group metals, DD-RSH-CAM's gap was always wider than the measured one, by 0.7 eV on average. So this gap may be too wide, and levels may lie nearer one edge or both than is given.", "The remaining notes are on the crystal's structure and ground state.", "Dy is calculated as trivalent, with its 4f electrons held in the core, so their moment and levels are left out. Its PAW file is pslibrary's, regenerated with an added f projector that was set by agreement with VASP.", "The gap in r²SCAN is usually too narrow, but the 4f levels that are left out, above all Pr's and Tb's, can really lie inside a wide gap, and make the real one narrower still."], "caution": "Some of these results are doubtful; see the notes after them.", "values": {"host_band_gap_eV": 6.91, "stable_charges": [2, 1, -1], "further_charges_may_be_stable": true, "transition_levels": [{"charges": "+2/+1", "above_valence_band_eV": 1.88, "below_conduction_band_eV": 5.03}, {"charges": "+1/-1", "above_valence_band_eV": 2.1, "below_conduction_band_eV": 4.81}]}, "structure": {"cell": {"a": 10.598}, "sites": [["Dy", "8a", 0, 0, 0], ["Dy", "24d", 0.2825, 0, 0.25], ["O", "48e", 0.0986, 0.141, 0.6295]], "relaxed_in": "r²SCAN", "starting_structure": "a calculated one from the Materials Project"}, "ground_state": {"method": "r²SCAN", "program": "our DFT code", "energy_above_hull_meV_per_atom": 0, "magnetic_order_without_4f_moments": "none"}, "notes_on_the_results": {"notes": ["Charges from +3 to −1 were calculated, in a supercell of 80 atoms whose images lie 10.6 Å apart. There, at one mean-value k-point, away from Γ, VASP relaxed 42 defect structures with PBEsol, and then, with r²SCAN, the best at each charge that the defect held. A relaxation stops, often at its first step in the second functional, once it is predicted to gain under 4 meV more in the first or 8 meV in the second, and that gain is counted. One that runs out of steps may have up to 50 meV left. The size correction (after Kumagai and Oba) uses a static permittivity of 12.8. Each of two sites of Dy had its own search through the charges. The numbers here are for the site Dy1, on which the defect costs least in r²SCAN, to within 0.05 eV, at a charge of 0.", "VASP then relaxed the perfect cell and six of the defect's structures in DD-RSH-CAM, on the same lattice. The perfect cell's atoms moved by up to 0.02 Å, which gained 0.08 eV, and the defect's structures were given the same moves beforehand. The valence-band top is the perfect cell's highest level, moved by r²SCAN's step from its k-point to the true top. The gap of 6.91 eV is DD-RSH-CAM's by our DFT code on r²SCAN's structure, plus the 0.02 eV by which relaxing widened it at the cell's k-point. The 4f electrons of Dy are held in the core, so any band edge, level or trapping that they would bring is left out. DD-RSH-CAM's share of exact exchange falls from 100% at short range to 26% at long range, which is the inverse of the crystal's electronic permittivity, and is half way between at 0.4 Å.", "With r²SCAN, VASP also relaxed the states that are stable or nearly so in a larger supercell, of 160 atoms whose images lie 15.0 Å apart, and corrected them likewise. That changed their energies by +0.01 eV at +1, −0.02 eV at 0 and +0.02 eV at −1. DD-RSH-CAM wasn't run in that cell, and its energies at those charges are given the same changes.", "As the Fermi level rises through the gap, the defect's charge goes from +2 to +1, then −1. (+2/+1) lies 1.88 eV above the valence-band top and 5.03 eV below the conduction-band bottom. (+1/−1) lies 2.10 eV above the valence-band top and 4.81 eV below the conduction-band bottom. It takes more than one electron at once, but there the charge 0 lies 0.03 eV higher, so near that a negative U isn't shown.", "Counting from the valence-band top, the study from r²SCAN's energies, in HSE06's gap of 5.5 eV, has (+1/0) unsettled at 0.44 eV; (0/−1) at 1.15 eV. That puts (0/−1) 4.33 eV below HSE06's conduction-band bottom. That study's energy at a charge of 0 isn't plain r²SCAN's, whose self-interaction tends to spread a carrier. The trapped hole's energy is taken from its orbital, as calculated in the same structure without that carrier.", "At a charge of −1, it has 6 O at 2.24 to 2.29 Å, where Dy had 6 O at 2.28 Å. At a charge of +1, it has 6 O at 2.03 to 2.42 Å, where Dy had 6 O at 2.28 Å, and lies 0.3 Å off the site, and one O atom has moved 0.8 Å towards the defect's site. At a charge of +2, with one unpaired electron and 81% of the atoms' spin on one O, it has 5 O at 1.99 to 2.36 Å, where Dy had 6 O at 2.28 Å, and lies 0.6 Å off the site, and one O atom has moved 1.2 Å towards the defect's site.", "At a charge of +3 the run of a structure that isn't among the stable ones in r²SCAN didn't finish soundly, and is left out.", "The defect's own relaxation in DD-RSH-CAM gained 0.57 eV at +2, 0.16 eV at +1, 1.02 eV at 0 and 0.01 eV at −1. With self-interaction taken out, the study in r²SCAN traps a hole 1.15 eV from the valence-band top, at a charge of 0. Methods can differ by half an eV or more on such a carrier, even on one structure.", "The following capture's numbers are only for information, and aren't settled, since one of its two states isn't counted as stable. At a charge of 0 the defect can capture an electron from the conduction-band bottom, which frees 4.83 eV. The atoms then move, by 4.2 amu^½ Å in mass-weighted distance, and give 1.52 eV to phonons, so the emission peaks at 3.31 eV. Of that relaxation, 0.35 eV is the correction for the cell's size, mostly for the ions' polarisation beyond it. The motion and its forces are only those within the cell. By the forces that set off that motion, the phonons' mean energy is 44 meV, and so the Huang–Rhys factor is 34. That makes the band 0.61 eV wide at half its height in the cold, and 0.73 eV at 300 K. The two states' parabolas cross 1.8 eV up, which is the classical barrier to capture without light. Any error in DD-RSH-CAM's gap passes into these energies. This capture is at the level (0/−1), 2.08 eV above the valence-band top and 4.83 eV below the conduction-band bottom. That isn't among the levels above, since the state at a charge of 0 misses being stable by 0.03 eV where it comes nearest. In that state, with one unpaired electron and 81% of the atoms' spin on one O, it has 5 O at 2.01 to 2.27 Å, where Dy had 6 O at 2.28 Å, and lies 0.3 Å off the site.", "The levels on the other site are only for information, and are from r²SCAN's energies in the first supercell, counted from HSE06's valence-band top. On Dy2 it costs 0.11 eV more in mid-gap, and has (+1/0) unsettled at 0.81 eV; (0/−1) at 1.26 eV.", "The remaining notes are on the crystal's structure and ground state.", "Only estimates put some other structures of this formula higher, so one may still be lower. They rest partly on a stored DFT result in VASP's r²SCAN+rVV10, shifted by a fit to the scale of our DFT code's r²SCAN, and partly on a structure that a learned potential relaxed, and DFT didn't."]}, "run_times": {"this_property": ["Our DFT code, r²SCAN DFPT permittivity and Born charges with their ground state (40 atoms, 3×3×3 k-mesh): 87 s on 16 vCPUs (AMD EPYC).", "Our DFT code, RPA@r²SCAN dielectric matrix at one q-point with its ground state (40 atoms, 1 k-point, 2,483 empty bands, 100 eV screening cutoff): 50 s on 16 vCPUs (AMD EPYC).", "Our DFT code, DD-RSH-CAM single point (40 atoms, 2×2×2 k-mesh): 90 s on 16 vCPUs (AMD EPYC).", "Our DFT code, DD-RSH-CAM's screened stand-in single point with band energies (40 atoms, 2×2×2 k-mesh, bands at 2 k-points): 3.1 min on 16 vCPUs (AMD EPYC).", "Our DFT code, r²SCAN single point (40 atoms, 3×3×3 k-mesh): 10 s on 4 vCPUs (AMD EPYC).", "Our DFT code, HSE06 single point with band energies (40 atoms, 2×2×2 k-mesh, bands at 2 k-points): 2.6 min on 16 vCPUs (AMD EPYC).", "Our DFT code, r²SCAN single point with band energies (40 atoms, 32 k-points, bands at 4 k-points): 18 s on 4 vCPUs (AMD EPYC).", "Our DFT code, r²SCAN DFPT Γ-point phonons, permittivity and Born charges with their ground state (40 atoms, 3×3×3 k-mesh): 9.3 min on 16 vCPUs (AMD EPYC).", "pydefect, finite-size charge corrections, 67 runs: 2 to 5 s each on 4 vCPUs, summing to 2.9 min.", "Its runs, timed or not, include those on the perfect crystal, and the semilocal search for the defect's structures."]}}